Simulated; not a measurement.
{"material": "amorphous Si₄₈Al₂₉La₂₃ oxide", "family": "optical oxide films and glasses", "design": {"base": "Si", "second": "Al", "second_percent": 29, "third": "La", "third_percent": 23, "fourth": null, "fourth_percent": 0}, "nominal_atomic_percent": {"Al": 10.58, "La": 8.39, "O": 63.5, "Si": 17.52}, "method": "One cell of this glass, which learned potentials quenched from the melt and DFT then relaxed. One cell's values scatter about the glass's. Springs kept the hot anions from pairing. So fast a quench leaves more disorder than a real glass has, and the composition may really crystallise or unmix. VASP then calculated the cells in r²SCAN+rVV10 at one k-point, without spin. A cell counts as relaxed if no force is over 0.15 eV/Å. A learned potential proposes how the ions follow a strain or a field, and directions in which it slides are pinned. That can leave one cell's modulus a fifth too high. The moduli are Voigt's averages, an upper bound. Neighbours are counted within 1.32 times the cation's usual distance to its three nearest anions, and their means are over the cations. The mean bond length averages each kind of bond's median. The formation energy is from the elements' crystals and molecules, whose runs had their own cutoff and k-meshes, with no correction. The electrons' responses are plain r²SCAN's. The spectrum is of independent electrons on a finer mesh, with the empty bands raised by HSE06's shift. Tauc's line is fitted where α is 30,000 to 200,000 per cm, and no gap is given where it ends well below the cells' lowest transitions. The index is at 633 nm, from ε∞ in a finite field, with that spectrum's dispersion.", "check_against_measurements": {"summary": "Against measurements on dense films and bulk glasses of oxides and oxynitrides, this method's mean error, and its root-mean-square error in a change, were: density 1% low and 5% (45 cases); Young's modulus 18% low and 21% (29 cases); index 1% high and 3% (34 cases); dielectric constant κ 3% low and 37% (76 cases); Tauc gap 13% low and 23% (31 cases, and 1 with no value). Over amorphous materials of all sorts, they were 1% high and 2% for 50 bond lengths, and 1% high and 13% for 53 coordination numbers. No formation energy or thermal conductivity was compared.", "properties": {"density": {"bar": "met", "least_change_taken_as_resolved": "12%"}, "Young's modulus": {"bar": "missed, with an error in a change of 21% (23% among films), against a bar of 11% and 64% for predicting no change", "least_change_taken_as_resolved": "26%"}, "refractive index": {"bar": "missed, with an error in a change of 4.1% among films, against a bar of 3.5% and 19% for predicting no change", "least_change_taken_as_resolved": "7%"}, "dielectric constant κ": {"bar": "missed, with an error in a change of 37% (45% among films), against a bar of 15% and 90% for predicting no change", "least_change_taken_as_resolved": "57%"}, "Tauc gap": {"bar": "missed, with an error in a change of 23%, against a bar of 9% and 39% for predicting no change", "least_change_taken_as_resolved": "26%"}, "mean bond length": {"bar": "missed, with an error in a change of 2.7% among films, against a bar of 2% and 22% for predicting no change", "least_change_taken_as_resolved": "4%"}, "mean coordination number": {"bar": "missed, with an error in a change of 13% (15% among films), against a bar of 10% and 69% for predicting no change", "least_change_taken_as_resolved": "17%"}}}, "atoms_in_the_cell": {"Al": 10, "La": 8, "O": 61, "Si": 17}, "density_g_per_cm3": 3.562, "youngs_modulus_gpa": 80.912, "mean_coordination": 4.8, "mean_bond_length_angstrom": 1.984, "formation_energy_ev_per_atom": -3.238, "bulk_modulus_gpa": 64.501, "shear_modulus_gpa": 31.339, "failures": [], "structure_from_the_learned_potential": {"cubic_cell_side_angstrom": 11.01, "positions_angstrom": {"Al": [[8.978, 7.118, 4.447], [6.562, 7.376, 0.927], [0.47, 4.883, 1.061], [7.409, 5.307, 2.605], [5.273, 1.035, 6.972], [6.672, 9.534, 5.202], [9.729, 2.645, 1.264], [10.383, 1.854, 9.001], [2.702, 8.596, 1.548], [8.39, 4.388, 8.265]], "La": [[0.569, 0.061, 0.894], [3.252, 4.222, 5.35], [7.799, 7.423, 7.542], [10.147, 4.14, 5.667], [3.562, 9.305, 6.674], [3.604, 5.271, 1.521], [2.227, 4.338, 8.897], [10.531, 9.854, 6.474]], "O": [[0.238, 3.37, 2.005], [5.408, 10.633, 5.933], [1.113, 1.32, 3.301], [9.743, 9.826, 10.906], [10.482, 10.479, 4.308], [9.925, 4.643, 0.315], [9.492, 0.577, 8.121], [6.243, 6.931, 2.644], [9.827, 3.355, 8.246], [7.784, 6.031, 0.951], [6.719, 4.02, 8.302], [2.615, 7.383, 0.296], [4.28, 4.085, 10.748], [2.899, 3.349, 2.729], [9.691, 8.468, 8.554], [9.994, 7.206, 10.924], [4.075, 1.337, 0.059], [4.198, 4.809, 7.594], [0.885, 8.886, 10.037], [5.989, 4.258, 2.318], [1.076, 8.831, 2.142], [1.331, 5.531, 6.367], [8.249, 3.389, 1.873], [8.514, 5.493, 3.914], [5.178, 8.339, 4.878], [10.211, 1.824, 10.773], [6.802, 1.136, 7.81], [7.637, 10.393, 9.505], [1.489, 0.009, 6.63], [3.65, 0.533, 7.673], [9.9, 1.107, 2.252], [5.135, 2.728, 6.386], [2.88, 10.212, 0.863], [6.414, 1.656, 2.747], [1.329, 7.322, 4.305], [8.504, 5.314, 6.802], [10.232, 7.091, 5.77], [5.265, 10.562, 1.744], [1.101, 3.765, 4.445], [1.377, 6.436, 9.106], [9.899, 2.052, 4.796], [7.087, 10.243, 3.648], [1.142, 1.447, 8.873], [3.909, 7.938, 2.55], [6.345, 2.555, 0.221], [0.868, 6.176, 2.106], [3.313, 8.298, 9.038], [1.419, 8.261, 6.68], [9.908, 7.721, 3.112], [4.74, 2.523, 8.885], [4.283, 5.896, 4.067], [2.206, 2.706, 6.943], [1.825, 4.529, 0.121], [5.653, 8.325, 8.188], [7.92, 9.956, 6.815], [5.298, 7.306, 10.736], [7.711, 0.131, 1.117], [7.741, 8.037, 5.238], [4.929, 9.911, 10.245], [8.421, 5.739, 9.426], [7.515, 8.669, 0.455]], "Si": [[6.701, 2.901, 1.772], [10.496, 0.968, 3.793], [2.012, 7.671, 9.833], [5.292, 3.624, 7.765], [4.915, 7.316, 3.66], [4.894, 8.405, 9.594], [0.871, 6.989, 5.854], [10.297, 8.514, 10.011], [7.928, 0.051, 8.036], [8.085, 10.063, 11.001], [1.405, 2.931, 3.122], [6.664, 0.088, 2.396], [2.118, 1.201, 7.525], [4.34, 10.802, 0.446], [4.893, 2.643, 10.494], [0.462, 7.52, 2.924], [9.027, 5.902, 10.882]]}}, "structure_relaxed_by_dft": {"cubic_cell_side_angstrom": 10.974, "positions_angstrom": {"Al": [[8.938, 7.08, 4.447], [6.54, 7.356, 0.945], [0.487, 4.845, 1.027], [7.39, 5.291, 2.608], [5.256, 1.068, 6.994], [6.658, 9.524, 5.229], [9.7, 2.628, 1.256], [10.349, 1.832, 8.971], [2.68, 8.57, 1.557], [8.366, 4.378, 8.249]], "La": [[0.579, 0.068, 0.838], [3.242, 4.172, 5.293], [7.779, 7.377, 7.514], [10.076, 4.057, 5.617], [3.538, 9.308, 6.633], [3.609, 5.274, 1.479], [2.114, 4.377, 8.784], [10.477, 9.808, 6.42]], "O": [[0.275, 3.318, 1.949], [5.395, 10.624, 5.959], [1.139, 1.275, 3.274], [9.697, 9.807, 10.871], [10.491, 10.357, 4.241], [9.887, 4.607, 0.32], [9.489, 0.56, 8.078], [6.236, 6.923, 2.665], [9.8, 3.34, 8.237], [7.775, 6.025, 0.974], [6.675, 4.095, 8.26], [2.59, 7.368, 0.295], [4.313, 4.084, 10.7], [2.911, 3.338, 2.718], [9.648, 8.45, 8.53], [9.986, 7.189, 10.905], [4.092, 1.337, 0.061], [4.132, 4.809, 7.562], [0.884, 8.914, 10.015], [5.965, 4.265, 2.276], [1.052, 8.794, 2.13], [1.309, 5.488, 6.351], [8.236, 3.378, 1.894], [8.486, 5.446, 3.928], [5.153, 8.347, 4.873], [10.145, 1.801, 10.728], [6.833, 1.201, 7.739], [7.596, 10.427, 9.479], [1.465, 0.012, 6.614], [3.63, 0.549, 7.671], [9.88, 1.093, 2.233], [5.107, 2.746, 6.353], [2.869, 10.184, 0.871], [6.368, 1.673, 2.75], [1.302, 7.267, 4.287], [8.504, 5.282, 6.775], [10.187, 7.109, 5.769], [5.24, 10.521, 1.78], [1.076, 3.718, 4.408], [1.299, 6.479, 9.064], [9.884, 1.937, 4.814], [7.09, 10.243, 3.683], [1.139, 1.423, 8.886], [3.894, 7.906, 2.544], [6.373, 2.541, 0.197], [0.868, 6.126, 2.09], [3.308, 8.282, 9.008], [1.428, 8.227, 6.666], [9.84, 7.647, 3.08], [4.776, 2.499, 8.833], [4.282, 5.878, 4.086], [2.157, 2.695, 6.927], [1.83, 4.508, 0.066], [5.674, 8.274, 8.191], [7.884, 9.927, 6.793], [5.257, 7.26, 10.735], [7.676, 0.131, 1.139], [7.7, 8.002, 5.227], [4.931, 9.87, 10.234], [8.4, 5.728, 9.406], [7.478, 8.633, 0.399]], "Si": [[6.686, 2.899, 1.758], [10.487, 0.897, 3.763], [1.994, 7.68, 9.797], [5.257, 3.652, 7.732], [4.901, 7.303, 3.67], [4.886, 8.364, 9.581], [0.859, 6.958, 5.846], [10.263, 8.499, 9.985], [7.913, 0.074, 7.998], [8.043, 10.048, 10.964], [1.416, 2.888, 3.086], [6.639, 0.099, 2.425], [2.094, 1.192, 7.523], [4.336, 10.767, 0.466], [4.909, 2.637, 10.444], [0.438, 7.475, 2.901], [9.009, 5.889, 10.864]]}}, "run_times": ["melt and quench on the learned potential PET-MAD-S 1.6 (with VASP's single points, to correct its pressure), 6 runs (96 to 104 atoms): 6,882 to 8,998 s each on 4 vCPUs (AMD EPYC).", "r²SCAN+rVV10 relaxation in VASP, 6 runs (96 to 104 atoms): 600 to 1,935 s each on 16 vCPUs (AMD EPYC).", "r²SCAN response to a field in VASP, 4 runs (96 to 104 atoms): 1,984 to 3,227 s each on 16 vCPUs (AMD EPYC).", "r²SCAN response to a field in VASP (again, by damped steps, as the Born charges had missed their sum rule), 3 runs (96 to 104 atoms): 1,606 to 3,472 s each on 16 vCPUs (AMD EPYC).", "r²SCAN+rVV10 force constants in VASP, 4 runs (96 to 104 atoms): 633 to 1,105 s each on 16 vCPUs (AMD EPYC, Intel Xeon).", "r²SCAN+rVV10 elastic constants in VASP, 6 runs (96 to 104 atoms): 1,055 to 2,064 s each on 16 vCPUs (AMD EPYC).", "HSE06 levels in VASP, 4 runs (96 to 104 atoms): 189 to 266 s each on 16 vCPUs (AMD EPYC).", "r²SCAN optical spectrum in VASP, 4 runs (96 to 104 atoms): 716 to 1,242 s each on 16 vCPUs (AMD EPYC)."]}